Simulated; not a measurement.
{"formula": "Si", "space_group": "Fd-3m", "property": "the band gap as a Kohn–Sham gap plus an explicit derivative discontinuity", "method": {"name": "the GLLB-SC potential, starting from the crystal as relaxed in r²SCAN", "program": "GPAW 26.7.0", "run_in": "GLLB-SC", "in_general": "Kuisma and colleagues' potential (2010) models exact exchange, and jumps when an electron is added. It runs self-consistently on the ground state's structure, in any antiferromagnetic order, without spin–orbit coupling. Against measured gaps (Tran and Blaha's list, 2017), at measured cells, ours err by 0.35 eV without bias for 29 common s–p semiconductors. They average 0.8 eV too high for 19 wide-gap insulators, and 0.9 too low for four copper(I) compounds. GPAW gives the levels and the discontinuity, and our own scripts find the band edges. Any check in JDFTx uses pseudopotentials from an atomic solver of our own, since it can't read GPAW's files."}, "values": {"band_gap_in_GLLB-SC_in_eV": 1.06, "excess_of_the_least_direct_gap_over_the_band_gap_in_GLLB-SC_in_eV": 1.99}, "structure": {"origin_choice": 2, "cell": {"a": 5.444}, "sites": [["Si", "8a", 0.125, 0.125, 0.125]], "relaxed_in": "r²SCAN", "starting_structure": "a measured one from the Crystallography Open Database"}, "notes_on_the_results": {"notes": ["Band gap in GLLB-SC, by GPAW, on the structure that r²SCAN gave: 1.06 eV, indirect, from Γ to a point near k = (0.86, 0, 0). The least direct gap is 3.05 eV, at Γ. Here k is in the reciprocal axes of the conventional cell.", "The Kohn–Sham levels lie 0.72 eV apart, and the derivative discontinuity raises the empty ones by 0.34 eV.", "Band gap in r²SCAN itself, by our DFT code in the ground state: 0.77 eV, indirect, from Γ to a point near k = (0.86, 0, 0)."]}, "run_times": {"this_calculation": ["GPAW, GLLB-SC ground state and band-edge search (2 atoms, 432 k-points): 14 s on 16 vCPUs (AMD EPYC)."]}}